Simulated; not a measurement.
{"property": "migration barrier, by several methods", "host": "SiC", "host_structure": "3C", "defect": "interstitial Ge", "charge": 0, "unpaired_electrons": 0, "definition": "The highest point of the lowest path that was found on which the guest can travel without end in at least one direction, counted from the defect's lowest form (a form is a relaxed local minimum), at a fixed charge and spin. As for diffusion in equilibrium, the path needn't pass through that form, though a guest that starts there has to get out of it first. The guest may take a host atom's site while that atom stays beside it (within 3.3 Å for the lowest form, unless the path has a lower one, and about 4.7 Å on the way, or 0.3 Å more in the larger cell). It leaves out the energy to form the defect, and any trapping at others. That path is r²SCAN's, for travel in all three dimensions. A rough first look in r²SCAN tried the charges +4, +2 and 0. This one was taken as the lowest of those over part of the gap. It needn't be the stable one at a given Fermi level.", "in_every_method": "The structures are r²SCAN's, in fixed supercells on the host's r²SCAN lattice, and the other methods' values are at those. A method shares the doubts of those that it builds on. There is no zero-point, thermal or spin–orbit term, and the two functionals have no added dispersion term. The values are for supercells with no spin polarisation, and a state with opposite moments on two parts of the defect can be lower.", "check_against_measurements": "Only the two functionals were set against measurements of anything like this defect. The search can miss a lower form or path, which no later method would mend, and a measured barrier can include trapping or be along a harder direction.", "methods": [{"method": "r²SCAN", "program": "dft", "how": "Plane-wave PAW DFT, on the host's r²SCAN lattice, with the supercell fixed and all atoms free. Forms were relaxed from many starts and joined by climbing-image elastic bands, in r²SCAN at 420 eV, in 128 sites with one mean-value k-point. The search then went on from its low forms and hops in 250 sites with one mean-value k-point. In all it took 198 relaxations and 176 bands in r²SCAN. r²SCAN's barrier is from single points on the deciding structures, at 520 eV with 2×2×2 k-points. Those runs were made earlier, and aren't among the times below.", "known_error": "It missed 10 loosely measured barriers of interstitials, most in nitrides, by 0.43 eV on average (at worst 1.15 too low).", "barrier_eV": 1.79}, {"method": "HSE06", "program": "dft", "how": "r²SCAN's value, plus the change from r²SCAN to HSE06 in self-consistent single points, in 128 sites at 520 eV with one mean-value k-point.", "known_error": "With its own structures it did about as well as r²SCAN on those.", "barrier_eV": 1.92}, {"method": "RPA+ on r²SCAN's orbitals", "program": "dft", "how": "r²SCAN's value, plus the change from r²SCAN to exact exchange with random-phase correlation and a local short-range correction, evaluated once on r²SCAN's orbitals. That is for the whole cell of 128 sites at 500 eV, without the cores' correlation, at the one k-point (½, ½, 0).", "known_error": "It wasn't checked on this sort of defect, and was no nearer than r²SCAN to other guests' measured barriers. Another k-point moved its change by up to 0.24 eV in a test with a small gap, and by 0.03 or less in four others.", "doubts": ["Some of these results are doubtful; see the notes after them."], "barrier_eV": 1.87, "each_run_with_its_scf": ["21.0 minutes on 32 vCPUs, with 24 GiB", "27.9 minutes on 32 vCPUs, with 24 GiB"], "notes_on_the_results": {"doubts": ["r²SCAN's gap at that k-point is only 0.19 eV in one structure, and the RPA is unsure at small gaps.", "r²SCAN's own value at that k-point differs by 0.56 eV from that with the cell's usual sampling, so the defect's levels disperse or its state differs."]}}, {"method": "RPA+ on HSE06's orbitals", "program": "dft", "how": "HSE06's value, plus the change from HSE06 to exact exchange with random-phase correlation and a local short-range correction, evaluated once on HSE06's orbitals. That is for the whole cell of 128 sites at 500 eV, without the cores' correlation, at the one k-point (½, ½, 0).", "known_error": "It wasn't checked on this sort of defect, and was no nearer than r²SCAN to other guests' measured barriers. Other k-points moved its change by up to 0.05 eV in five hops in Si and Ge.", "doubts": ["Some of these results are doubtful; see the notes after them."], "barrier_eV": 1.85, "each_run_with_its_scf": ["31.3 minutes on 32 vCPUs, with 38 GiB", "26.0 minutes on 32 vCPUs, with 38 GiB"], "notes_on_the_results": {"doubts": ["HSE06's gap at that k-point is only 0.44 eV in one structure, and the RPA is unsure at small gaps.", "HSE06's own value at that k-point differs by 0.55 eV from that with the cell's usual sampling, so the defect's levels disperse or its state differs.", "The program warned of gap_may_close, as given below."]}}, {"method": "CCSD(T) embedded in RPA+", "program": "dft", "how": "The value in RPA+ on HSE06's orbitals, plus the change when coupled cluster with singles, doubles and perturbative triples replaces it for 62 electrons on and around 1 Ge, 6 C and 9 Si, in the same cell and at the same k-point. It keeps about 8 to 11 virtual natural orbitals for each occupied one, with an MP2 correction for more. The rest of the crystal stays in RPA+.", "known_error": "It wasn't checked on this sort of defect, and was no nearer than r²SCAN to other guests' measured barriers. A larger region or more virtual orbitals moved it by up to 0.03 eV in five simple closed-shell hops.", "doubts": ["Some of these results are doubtful; see the notes after them."], "barrier_eV": 1.73, "each_run_with_its_scf_and_rpa": ["82.2 minutes on 60 vCPUs, with 51 GiB", "65.6 minutes on 60 vCPUs, with 52 GiB"], "notes_on_the_results": {"doubts": ["The region's orbitals weren't clearly set apart from the rest in both structures, so the two regions may not be alike.", "The program warned of gap_may_close, as given below."]}}], "warnings_in_those_runs": {"gap_may_close": "In an SCF for embedding: The band gap may be spurious or overestimated because this calculation uses exact exchange with too few k-points.", "correlation_precision": "With these settings, the correlated method runs partly below double precision."}, "structures": {"about": "r²SCAN's places in the smaller cell, in Å, of the atoms near the change, at the minimum and then at the saddle, where like atoms are paired by nearness. The saddle needn't lie beside the minimum, so the arrows needn't show a single hop, and an atom's periodic image may be nearer to the guest than the place that is shown. A star marks CCSD(T)'s region.", "unit_cell_ang": [[4.356, 0.0, 0.0], [0.0, 4.356, 0.0], [0.0, 0.0, 4.356]], "supercell_ang": [[0.0, 8.713, 8.713], [8.713, 0.0, 8.713], [8.713, 8.713, 0.0]], "atoms": ["Ge* 0.00 0.00 0.00 → -0.23 1.43 -0.22", "C* 0.30 1.02 -1.74 → 0.31 -0.36 -0.10", "C* -0.24 2.28 -2.21 → -0.10 2.11 -2.10", "Si* 1.83 0.88 -0.99 → 1.71 0.59 -0.87", "Si* 1.32 -1.30 1.26 → 1.21 -1.26 1.21", "Si* -1.22 -1.36 -1.17 → -1.00 -1.27 -1.06", "Si* -1.07 0.94 -3.18 → -1.08 0.97 -3.20", "Si* -1.20 1.18 1.35 → -1.45 1.34 1.64", "C* -2.21 2.13 0.11 → -2.27 2.18 0.04", "Si* -1.14 3.24 -0.98 → -1.15 3.36 -1.06", "Si* 1.14 3.15 1.19 → 1.10 3.11 1.14", "C* 2.52 -0.30 -2.15 → 2.38 -0.24 -2.24", "C* 2.39 2.12 0.18 → 2.34 2.04 0.12", "Si* 1.08 3.18 -3.18 → 1.12 3.14 -3.13", "C* 0.05 2.13 2.33 → 0.06 2.12 2.40", "Si* 1.14 -1.16 -3.16 → 1.15 -1.25 -3.23", "C 2.29 -2.35 0.09 → 2.27 -2.34 0.09", "C 0.04 -0.12 -4.29 → 0.05 -0.12 -4.25", "C -2.24 -0.14 -2.14 → -2.12 -0.12 -2.07", "C 0.05 -2.33 -2.13 → 0.07 -2.34 -2.13", "C 0.04 4.23 0.10 → 0.02 4.29 0.08", "C 0.06 -2.29 2.25 → 0.06 -2.30 2.28", "C -2.19 -2.34 0.08 → -2.10 -2.28 0.09", "C 2.28 -0.11 2.31 → 2.24 -0.12 2.29", "C -2.17 -0.11 2.30 → -2.18 -0.16 2.31", "Si -3.24 0.97 -1.01 → -3.26 0.98 -1.02", "C 2.20 2.04 -4.22 → 2.21 2.05 -4.24", "Si 1.14 -3.39 -1.01 → 1.16 -3.40 -1.01"]}, "run_times": ["r²SCAN single point, in the DFT code, 2 runs (129 atoms): 11 to 13 s each on 16 vCPUs (AMD EPYC).", "HSE06 single point, in the DFT code, 2 runs (129 atoms): 45 to 58 s each on 16 vCPUs (AMD EPYC).", "RPA+ single point on r²SCAN's orbitals, in the DFT code, 2 runs (129 atoms): 1,259 to 1,678 s each on 32 vCPUs (AMD EPYC).", "RPA+ single point on HSE06's orbitals, in the DFT code, 2 runs (129 atoms): 1,559 to 1,878 s each on 32 vCPUs (AMD EPYC).", "CCSD(T) within RPA+ single point on HSE06's orbitals, in the DFT code, with no result, 2 runs (129 atoms): 2,632 to 2,719 s each on 32 vCPUs (AMD EPYC).", "CCSD(T) within RPA+ single point on HSE06's orbitals, in the DFT code, 2 runs (129 atoms): 3,935 to 4,934 s each on 60 vCPUs (Intel Xeon)."]}